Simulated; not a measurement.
{"formula": "PtP2O6", "space_group": "Pmna", "property": "dielectric response", "method": {"name": "r²SCAN perturbation theory, at 0 K", "program": "dft", "known_error": "In our tests against measurements, in r²SCAN, electronic permittivities under 5, in transition metals' compounds, were typically 10% off (4 crystals), and static ones under 20 were 4% off (85, mostly measured at room temperature)."}, "notes": ["The indices and the reflectance, at normal incidence, hold well below the gap and above the vibrations, and the polarisability is by Clausius and Mossotti's relation. A single permittivity is a mean over directions, and the single index and the reflectance follow from the mean electronic permittivity. The principal indices are listed lowest first, and the birefringence is their spread.", "Tensors have x along a and y in the plane of a and b, and a Born tensor is that of the atom at its site's listed position, with a row for each direction of the field. An element's sites are numbered in the structure's order.", "The listed frequencies are harmonic, at Γ and transverse, with each degenerate set given once. Stability away from Γ wasn't calculated.", "The values leave out spin–orbit coupling.", "The remaining notes are on the crystal's structure and ground state.", "In our tests on compounds of Rh, Ir, Pd, Pt or Au with oxygen or a halogen, the gap in r²SCAN was typically 30 to 50% narrower than HSE06's, which may itself be too wide.", "With spin–orbit coupling a gap in r²SCAN is usually too narrow, so it needn't be nearer the real one than the gap without."], "structure": {"cell": {"a": 12.47, "b": 4.584, "c": 4.286}, "sites": [["Pt", "2a", 0, 0, 0], ["P", "4f", 0.1723, 0.5, 0], ["O", "4g", 0.25, 0.3531, 0.25], ["O", "8i", 0.114, 0.264, 0.8277]], "relaxed_in": "r²SCAN", "starting_structure": "a guess, made by putting other elements into another crystal's structure, and relaxing or resizing it with learned potentials"}, "values": {"static_permittivity": 4.63, "electronic_permittivity": 3.01, "ionic_permittivity": 1.62, "refractive_index": 1.74, "principal_refractive_indices": [1.619, 1.775, 1.806], "birefringence": 0.187, "reflectance_below_the_gap": 0.072, "electronic_polarisability_Å3_per_formula_unit": 11.7, "static_permittivity_tensor": [[5.36, 0, 0], [0, 4.32, 0], [0, 0, 4.21]], "electronic_permittivity_tensor": [[3.26, 0, 0], [0, 3.15, 0], [0, 0, 2.62]], "born_charges_e": [{"site": "Pt", "mean": 1.64, "tensor": [[2.41, 0, 0], [0, 2.06, -0.94], [0, -0.69, 0.45]]}, {"site": "P", "mean": 3.98, "tensor": [[4.56, 0, 0], [0, 3.79, 1.25], [0, -0.66, 3.59]]}, {"site": "O1", "mean": -1.89, "tensor": [[-2.33, 0, -1.21], [0, -1.16, 0], [-1.21, 0, -2.19]]}, {"site": "O2", "mean": -1.45, "tensor": [[-1.72, -1.03, -0.11], [-0.89, -1.83, -0.33], [0.16, 0.11, -0.81]]}], "infrared_active_frequencies_cm-1": [66, 89, 135, 232, 237, 250, 276, 296, 368, 391, 428, 481, 563, 596, 668, 812, 919, 1022, 1035, 1172, 1182], "permittivity_that_each_adds": [0.01, 0.01, 0.01, 0.05, 0.0, 0.03, 0.01, 0.03, 0.01, 0.09, 0.12, 0.32, 0.0, 0.18, 0.0, 0.05, 0.17, 0.34, 0.0, 0.01, 0.18], "other_optical_frequencies_cm-1": [49, 76, 89, 122, 192, 254, 269, 332, 344, 351, 369, 416, 425, 438, 497, 532, 558, 561, 580, 652, 672, 677, 812, 918, 1041, 1138, 1147, 1185, 1211, 1222], "highest_polar_longitudinal_frequency_cm-1": 1285}, "ground_state": {"method": "r²SCAN", "program": "dft", "energy_above_hull_meV_per_atom": 0, "magnetic_order": "none"}, "notes_on_the_results": {"notes": ["Of the 1.62 that the ions add to the mean permittivity, 0.34 comes from the vibration at 1022 cm⁻¹ (kinetic energy 69% O and 31% P), 0.32 from that at 481 cm⁻¹ (81% O and 17% P) and 0.18 from that at 1182 cm⁻¹ (56% O and 44% P). The lowest vibration that adds 0.1 or more is at 428 cm⁻¹ (55% P and 44% O), and adds 0.12. The polar vibrations' mean frequency, weighted by what each adds and taken over inverse squares, is 560 cm⁻¹. That leaves out those under 250 cm⁻¹, which together add only 0.08.", "The lowest optical vibration's kinetic energy is 59% O and 41% P, and the highest one's 58% O and 42% P.", "The structure's symmetry forbids piezoelectricity."]}, "run_times": {"this_property": ["r²SCAN DFPT Γ-point phonons, permittivity and Born charges with their ground state (18 atoms, 40 k-points, further k-points of its own for the field's response): 38 s on 16 vCPUs (AMD EPYC)."]}}